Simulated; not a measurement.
{"material": "NiAs on Ge(110)", "family": "metallic compounds on silicon and germanium", "design": {"semiconductor": "Ge", "face": "(110)", "contact": "NiAs"}, "name": "NiAs on Ge(110)", "semiconductor": "Ge", "semiconductor_face": "(110)", "contact": "NiAs", "contact_structure": "NiAs type", "contact_space_group": "P6_3/mmc", "spin": "none, so any magnetic order is left out", "terminating_element": null, "segregated_element": null, "method": "Periodic cells of alternating semiconductor and contact, each with two interfaces and its own orientation of the contact, which takes the strain. The learned potential PET-MAD chose each cell's endings and arrangement. Our DFT code then relaxed all but the semiconductor's middle in r²SCAN (PAW, 480 eV). A barrier joins r²SCAN's Fermi level to the bulk's HSE06 band edges through the electrostatic potential in that middle, with spin–orbit coupling in the valence edge. It and the interface energy are means of the cell's two interfaces. The interface energy is against the bulk semiconductor and the strained contact, whose strain energy is the learned potential's, at the chemical potentials given, which are in the middle of any range that is left free, and against the pure element for any added atoms. That with no reservoir has each cell at the potentials that favour it least, of those that the two crystals allow. A relaxation has settled once its forces are under 0.12 eV/Å and the next step promises under 0.03 eV, or once they are under 0.35 eV/Å and two steps have gained under 0.03 eV.", "check_against_measurements": {"summary": "This method failed its comparison with measurements on such contacts. Against published barriers of 12 compound contacts on Si and Ge, half of them sputtered nitrides and most with one reading, it was 0.30 eV off (root mean square). The difference between two contacts was 0.36 eV off, which is worse than the 0.26 eV of predicting none, and had the right sign in only 7 of 18 pairs that differ by 0.2 eV or more. Three of the nitrides, including the worst miss, had an amorphous layer at the interface, which the calculation lacks, but it fails without them too. SiGe and interface energies are unchecked. So these values are this method's, and aren't known to be a real contact's.", "properties": {}}, "known_limit": "In the comparison with measurements, six of the seven contacts on Ge whose electron barriers were calculated under 0.35 eV measure 0.49 to 0.60 eV. So a low calculated electron barrier on Ge, or a high one for holes, is probably not a real contact's.", "notes": ["with one cell, the barrier is that of the arrangement found, and another search could give a different one", "arsenic's chemical potential is against its layers as r²SCAN relaxed them, which lie much further apart than in grey arsenic", "every interface is clean and at 0 K; the search lets the outer 3 to 4 Å of each crystal mix, which for a reactive metal can take up most or all of the contact, as that may be only 11 Å thick", "the search is short and can miss the lowest arrangement, and the barriers have no image lowering or band bending", "the k-mesh is shifted to leave out the zone's centre, so states at a band's very edge aren't sampled; a negative barrier means that the Fermi level lies in the band, and its size is rough", "VASP supplied the band edges' small steps from the k-mesh to the true extrema, and the spin–orbit shift"], "electron_barrier_eV": 0.58, "hole_barrier_eV": 0.07, "hse06_band_gap_eV": 0.65, "interface_energy_J_per_m2": 0.71, "interface_energy_with_no_reservoir_J_per_m2": 0.98, "values_are": "means over the cells", "cells_without_a_result": 0, "barrier_standard_error_eV": 0.14, "barrier_standard_error_is": "from the 0.14 eV by which such a contact's cells usually scatter", "chemical_potentials_against_the_elements_eV": {"Ge": 0.0, "Ni": -0.29, "As": -0.29}, "cells": [{"contact_face": "(10-10)", "contact_strains_percent": [-2.0, -3.5], "area_angstrom2": 68.3, "formula": "As32Ge78Ni40", "electron_barrier_eV": 0.58, "hole_barrier_eV": 0.07, "interface_energy_J_per_m2": 0.71, "k_mesh": [4, 4, 1], "largest_force_eV_per_angstrom": 0.053, "relaxation_settled": true, "thickest_mixed_layer_angstrom": 0.0, "contact_atoms": 72, "contact_atoms_over_3.6_angstrom_from_the_semiconductors": 48, "structure_from_the_learned_potential": {"lattice_angstrom": [[4.013, 5.676, 0.0], [-8.027, 5.676, 0.0], [-0.11, -4.175, 40.176]], "species": ["Ni", "Ni", "Ni", "Ni", "Ni", "Ni", "Ni", "Ni", "As", "As", "As", "As", "As", "As", "As", "As", "Ni", "Ni", "Ni", "Ni", "Ni", "Ni", "Ni", "Ni", "Ge", "Ge", "Ge", "Ge", "Ge", "Ge", "Ge", "Ge", "Ge", "Ge", "Ge", "Ge", "Ge", "Ge", "Ge", "Ge", "Ge", "Ge", "Ge", "Ge", "Ge", "Ge", "Ge", "Ge", "Ge", "Ge", "Ge", "Ge", "Ge", "Ge", "Ge", "Ge", "Ge", "Ge", "Ge", "Ge", "Ge", "Ge", "Ge", "Ge", "Ge", "Ge", "Ge", "Ge", "Ge", "Ge", "Ge", "Ge", "Ge", "Ge", "Ge", "Ge", "Ge", "Ge", "Ge", "Ge", "Ge", "Ge", "Ge", "Ge", "Ge", "Ge", "Ge", "Ge", "Ge", "Ge", "Ge", "Ge", "Ge", "Ge", "Ge", "Ge", "Ge", "Ge", "Ge", "Ge", "Ge", "Ge", "Ni", "Ni", "Ni", "Ni", "Ni", "Ni", "Ni", "Ni", "As", "As", "As", "As", "As", "As", "As", "As", "Ni", "Ni", "Ni", "Ni", "Ni", "Ni", "Ni", "Ni", "As", "As", "As", "As", "As", "As", "As", "As", "Ni", "Ni", "Ni", "Ni", "Ni", "Ni", "Ni", "Ni", "As", "As", "As", "As", "As", "As", "As", "As"], "cartesian_positions_angstrom": [[-5.962, 5.629, -16.976], [2.06, 4.204, -16.97], [0.088, 1.364, -16.903], [-3.96, 8.492, -16.905], [-1.927, 2.773, -16.872], [-1.97, 7.059, -16.875], [-3.941, 4.215, -16.778], [0.06, 5.646, -16.732], [2.159, 6.273, -15.81], [-4.051, 6.399, -15.807], [-2.009, 9.242, -15.789], [0.131, 3.451, -15.785], [-5.0, 9.215, -14.794], [-1.093, 6.449, -14.73], [-2.794, 3.388, -14.723], [-6.9, 6.302, -14.746], [-3.043, 5.531, -13.886], [0.982, 6.881, -13.873], [-0.843, 8.611, -13.829], [-0.866, 4.32, -13.812], [3.099, 5.701, -13.681], [-4.904, 7.092, -13.654], [0.93, 2.696, -13.656], [-2.896, 9.878, -13.633], [-2.737, 7.671, -12.64], [-1.223, 2.184, -12.608], [1.024, 4.879, -12.49], [-4.859, 4.936, -12.506], [-5.738, 8.226, -11.774], [-4.22, 10.171, -11.766], [-2.103, 6.938, -10.296], [0.137, 5.752, -10.266], [-1.938, 1.654, -10.141], [-4.115, 5.464, -10.104], [-0.053, 0.122, -9.765], [-5.983, 7.008, -9.738], [-2.022, 8.38, -8.153], [0.02, 4.378, -8.126], [-1.969, 2.908, -8.034], [-4.051, 4.178, -8.025], [-3.982, 9.878, -7.954], [1.99, 2.914, -7.931], [-2.007, 7.095, -6.02], [-6.02, 7.095, -6.02], [2.007, 7.095, -6.02], [-4.013, 5.676, -6.02], [-8.027, 5.676, -6.02], [0.0, 5.676, -6.02], [-4.013, 4.257, -4.013], [-4.013, 9.932, -4.013], [0.0, 4.257, -4.013], [-2.007, 8.514, -4.013], [-6.02, 8.514, -4.013], [-2.007, 2.838, -4.013], [-2.007, 7.095, -2.007], [-6.02, 7.095, -2.007], [2.007, 7.095, -2.007], [-4.013, 5.676, -2.007], [-8.027, 5.676, -2.007], [0.0, 5.676, -2.007], [-4.013, 4.257, 0.0], [-4.013, 9.932, 0.0], [0.0, 4.257, 0.0], [-2.007, 8.514, 0.0], [-6.02, 8.514, 0.0], [-2.007, 2.838, 0.0], [-2.007, 7.095, 2.007], [-6.02, 7.095, 2.007], [2.007, 7.095, 2.007], [-4.013, 5.676, 2.007], [-8.027, 5.676, 2.007], [0.0, 5.676, 2.007], [-4.013, 4.257, 4.013], [-4.013, 9.932, 4.013], [0.0, 4.257, 4.013], [-2.007, 8.514, 4.013], [-6.02, 8.514, 4.013], [-2.007, 2.838, 4.013], [-2.007, 7.095, 6.02], [-6.02, 7.095, 6.02], [2.007, 7.095, 6.02], [-4.013, 5.676, 6.02], [-8.027, 5.676, 6.02], [0.0, 5.676, 6.02], [-3.996, 9.857, 7.931], [1.978, 2.889, 7.955], [-1.967, 2.916, 8.024], [-4.05, 4.186, 8.034], [-2.025, 8.394, 8.123], [0.016, 4.39, 8.154], [-0.036, 0.088, 9.736], [-5.964, 6.969, 9.766], [-1.906, 1.628, 10.102], [-4.082, 5.439, 10.143], [-2.144, 7.017, 10.262], [0.096, 5.831, 10.294], [-5.815, 8.275, 11.763], [-4.3, 10.222, 11.772], [-3.037, 7.903, 12.48], [-1.15, 2.154, 12.503], [-4.798, 4.91, 12.61], [0.727, 5.107, 12.642], [0.896, 2.905, 13.629], [-2.936, 10.082, 13.652], [2.89, 5.675, 13.653], [-5.109, 7.067, 13.677], [-1.151, 8.445, 13.812], [-1.17, 4.149, 13.833], [-2.981, 5.905, 13.866], [1.044, 7.26, 13.882], [-7.151, 6.475, 14.74], [-3.24, 3.722, 14.715], [-0.902, 6.316, 14.72], [-5.029, 9.23, 14.791], [-2.142, 9.325, 15.781], [0.007, 3.53, 15.787], [-4.166, 6.502, 15.805], [2.044, 6.375, 15.803], [-2.08, 2.885, 16.76], [-2.064, 7.131, 16.722], [-0.036, 5.713, 16.87], [-6.107, 5.734, 16.899], [1.955, 4.284, 16.904], [-4.093, 4.328, 16.87], [-4.066, 8.569, 16.968], [-0.058, 1.47, 16.976], [-4.086, 10.697, 18.033], [-0.061, 7.848, 17.936], [-6.085, 7.853, 18.035], [-2.053, 5.004, 17.937], [0.951, 5.007, 18.99], [-3.025, 7.82, 18.96], [-1.094, 2.198, 18.984], [-5.084, 5.018, 18.97], [-5.073, 7.134, 20.088], [-1.059, 4.298, 20.084], [-3.063, 9.977, 20.086], [0.949, 7.138, 20.081], [0.943, 2.89, 20.147], [-3.057, 5.714, 20.026], [2.946, 5.722, 20.143], [-1.051, 8.551, 20.034], [-5.055, 9.254, 21.201], [-1.021, 6.4, 21.185], [-7.12, 6.456, 21.213], [-3.069, 3.592, 21.18], [-0.063, 3.594, 22.231], [-4.057, 6.42, 22.139], [1.957, 6.427, 22.231], [-2.044, 9.254, 22.14]]}, "structure_relaxed_in_r2scan": {"lattice_angstrom": [[4.013, 5.676, 0.0], [-8.027, 5.676, 0.0], [-0.106, -4.173, 40.179]], "species": ["Ni", "Ni", "Ni", "Ni", "Ni", "Ni", "Ni", "Ni", "As", "As", "As", "As", "As", "As", "As", "As", "Ni", "Ni", "Ni", "Ni", "Ni", "Ni", "Ni", "Ni", "Ge", "Ge", "Ge", "Ge", "Ge", "Ge", "Ge", "Ge", "Ge", "Ge", "Ge", "Ge", "Ge", "Ge", "Ge", "Ge", "Ge", "Ge", "Ge", "Ge", "Ge", "Ge", "Ge", "Ge", "Ge", "Ge", "Ge", "Ge", "Ge", "Ge", "Ge", "Ge", "Ge", "Ge", "Ge", "Ge", "Ge", "Ge", "Ge", "Ge", "Ge", "Ge", "Ge", "Ge", "Ge", "Ge", "Ge", "Ge", "Ge", "Ge", "Ge", "Ge", "Ge", "Ge", "Ge", "Ge", "Ge", "Ge", "Ge", "Ge", "Ge", "Ge", "Ge", "Ge", "Ge", "Ge", "Ge", "Ge", "Ge", "Ge", "Ge", "Ge", "Ge", "Ge", "Ge", "Ge", "Ge", "Ge", "Ni", "Ni", "Ni", "Ni", "Ni", "Ni", "Ni", "Ni", "As", "As", "As", "As", "As", "As", "As", "As", "Ni", "Ni", "Ni", "Ni", "Ni", "Ni", "Ni", "Ni", "As", "As", "As", "As", "As", "As", "As", "As", "Ni", "Ni", "Ni", "Ni", "Ni", "Ni", "Ni", "Ni", "As", "As", "As", "As", "As", "As", "As", "As"], "cartesian_positions_angstrom": [[-5.954, 5.627, -17.0], [2.055, 4.2, -17.02], [0.1, 1.355, -16.908], [-3.97, 8.508, -16.9], [-1.916, 2.764, -16.884], [-1.983, 7.066, -16.905], [-3.933, 4.201, -16.734], [0.052, 5.647, -16.74], [2.155, 6.267, -15.794], [-4.047, 6.398, -15.794], [-2.011, 9.245, -15.778], [0.14, 3.453, -15.773], [-5.031, 9.234, -14.801], [-1.121, 6.464, -14.716], [-2.756, 3.348, -14.7], [-6.881, 6.285, -14.776], [-3.066, 5.48, -13.879], [0.96, 6.851, -13.845], [-0.823, 8.65, -13.836], [-0.849, 4.339, -13.807], [3.107, 5.714, -13.672], [-4.859, 7.117, -13.644], [0.929, 2.688, -13.636], [-2.92, 9.825, -13.613], [-2.71, 7.648, -12.626], [-1.204, 2.175, -12.582], [1.049, 4.847, -12.461], [-4.904, 4.961, -12.487], [-5.711, 8.217, -11.753], [-4.228, 10.195, -11.746], [-2.097, 6.931, -10.271], [0.139, 5.735, -10.246], [-1.952, 1.653, -10.12], [-4.115, 5.467, -10.086], [-0.059, 0.132, -9.748], [-5.984, 7.011, -9.722], [-2.026, 8.387, -8.141], [0.026, 4.368, -8.108], [-1.972, 2.914, -8.024], [-4.053, 4.178, -8.014], [-3.985, 9.881, -7.944], [1.991, 2.913, -7.917], [-2.007, 7.095, -6.02], [-6.02, 7.095, -6.02], [2.007, 7.095, -6.02], [-4.013, 5.676, -6.02], [-8.027, 5.676, -6.02], [0.0, 5.676, -6.02], [-4.013, 4.257, -4.013], [-4.013, 9.932, -4.013], [0.0, 4.257, -4.013], [-2.007, 8.514, -4.013], [-6.02, 8.514, -4.013], [-2.007, 2.838, -4.013], [-2.007, 7.095, -2.007], [-6.02, 7.095, -2.007], [2.007, 7.095, -2.007], [-4.013, 5.676, -2.007], [-8.027, 5.676, -2.007], [0.0, 5.676, -2.007], [-4.013, 4.257, 0.0], [-4.013, 9.932, 0.0], [0.0, 4.257, 0.0], [-2.007, 8.514, 0.0], [-6.02, 8.514, 0.0], [-2.007, 2.838, 0.0], [-2.007, 7.095, 2.007], [-6.02, 7.095, 2.007], [2.007, 7.095, 2.007], [-4.013, 5.676, 2.007], [-8.027, 5.676, 2.007], [0.0, 5.676, 2.007], [-4.013, 4.257, 4.013], [-4.013, 9.932, 4.013], [0.0, 4.257, 4.013], [-2.007, 8.514, 4.013], [-6.02, 8.514, 4.013], [-2.007, 2.838, 4.013], [-2.007, 7.095, 6.02], [-6.02, 7.095, 6.02], [2.007, 7.095, 6.02], [-4.013, 5.676, 6.02], [-8.027, 5.676, 6.02], [0.0, 5.676, 6.02], [-3.996, 9.857, 7.916], [1.98, 2.888, 7.945], [-1.964, 2.916, 8.015], [-4.045, 4.18, 8.024], [-2.031, 8.404, 8.105], [0.02, 4.384, 8.142], [-0.032, 0.082, 9.721], [-5.957, 6.961, 9.747], [-1.901, 1.627, 10.087], [-4.062, 5.442, 10.119], [-2.141, 7.038, 10.244], [0.093, 5.839, 10.271], [-5.803, 8.251, 11.744], [-4.32, 10.228, 11.753], [-3.052, 7.928, 12.458], [-1.107, 2.132, 12.486], [-4.81, 4.921, 12.581], [0.703, 5.127, 12.628], [0.919, 2.95, 13.612], [-2.93, 10.087, 13.634], [2.853, 5.653, 13.643], [-5.113, 7.056, 13.672], [-1.156, 8.429, 13.807], [-1.183, 4.118, 13.836], [-2.96, 5.927, 13.841], [1.065, 7.297, 13.877], [-7.165, 6.489, 14.773], [-3.264, 3.752, 14.698], [-0.878, 6.306, 14.713], [-4.995, 9.212, 14.801], [-2.143, 9.32, 15.772], [0.01, 3.527, 15.777], [-4.155, 6.504, 15.792], [2.044, 6.375, 15.793], [-2.084, 2.897, 16.728], [-2.053, 7.126, 16.736], [-0.019, 5.706, 16.902], [-6.116, 5.743, 16.904], [1.968, 4.265, 16.897], [-4.1, 4.333, 16.884], [-4.058, 8.572, 17.018], [-0.063, 1.47, 16.999], [-4.09, 10.702, 18.041], [-0.054, 7.854, 17.92], [-6.086, 7.852, 18.04], [-2.05, 5.001, 17.924], [0.968, 4.996, 18.997], [-2.998, 7.806, 18.963], [-1.104, 2.209, 18.986], [-5.09, 5.023, 18.976], [-5.068, 7.137, 20.089], [-1.055, 4.3, 20.087], [-3.061, 9.976, 20.088], [0.952, 7.138, 20.086], [0.942, 2.886, 20.141], [-3.051, 5.713, 20.034], [2.947, 5.725, 20.137], [-1.043, 8.55, 20.038], [-5.046, 9.253, 21.201], [-1.006, 6.392, 21.189], [-7.138, 6.47, 21.213], [-3.077, 3.604, 21.179], [-0.059, 3.599, 22.251], [-4.049, 6.423, 22.136], [1.959, 6.421, 22.254], [-2.032, 9.248, 22.135]]}}], "notes_on_the_results": {"notes": ["the search could add or remove atoms at the chemical potentials given, as if from a reservoir, and the interface energy includes what that gained; had the two crystals been their only source, with pure elements left over, the same cells would give 0.98 J/m², or less if those elements reacted in turn"]}, "run_times": ["structure search with the learned potential PET-MAD (150 atoms): 799 s on 16 vCPUs (AMD EPYC).", "r²SCAN relaxation in our DFT code (150 atoms): 177 s on 16 vCPUs (AMD EPYC).", "r²SCAN single point in our DFT code (150 atoms): 659 s on 60 vCPUs (Intel Xeon)."]}